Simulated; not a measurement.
{"formula": "W8Mo2Fe", "space_group": "C2/m", "property": "Bader charges", "method": {"name": "r²SCAN, with Bader's analysis of the density", "program": "our DFT code", "known_error": "In our tests on over 100 crystals, our DFT code's and VASP's mean charges of an element differed by 0.01 e in the median, and by about 0.3 e at most, in perchlorates, where our DFT code's match a calculation with all the electrons."}, "notes": ["Sites are numbered by element in the order of the structure's list, and are given only where an element's atoms differ by 0.05 e or more.", "A Bader charge is not an oxidation state: in a salt it's usually smaller, and in an alloy it also counts how the atoms share the space.", "Our own script averages the atoms' charges, and gives any maximum of the density on a bond between two like atoms of a non-metal or metalloid to those atoms.", "Electrons between the atoms, as in an electride, count as an atom's unless the density has a maximum there.", "The values leave out spin–orbit coupling.", "The remaining notes are on the crystal's structure and ground state.", "r²SCAN puts the magnetic metals Cr, Fe and Co too low in energy beside many of their compounds, so one that has been made can seem unstable, most of all where that element is among its competing phases.", "r²SCAN can give a metal moments that are too large, or that the real one lacks, and can choose the wrong order."], "caution": "The crystal's structure or ground state is in some doubt; see the notes after the results.", "values": {"mean_charges_e": {"W": -0.03, "Mo": 0.12, "Fe": -0.01}, "charges_of_unlike_sites_e": {"W1": -0.05, "W2": -0.05, "W3": -0.02, "W4": 0.0}, "mean_basin_volumes_Å3": {"W": 16.2, "Mo": 14.8, "Fe": 12.0}}, "structure": {"cell": {"a": 16.002, "b": 3.157, "c": 7.017, "beta": 105.23}, "sites": [["W", "4i", 0.0904, 0, 0.4512], ["W", "4i", 0.1803, 0, 0.9081], ["W", "4i", 0.3651, 0, 0.8209], ["W", "4i", 0.4556, 0, 0.2698], ["Mo", "4i", 0.2726, 0, 0.3631], ["Fe", "2a", 0, 0, 0]], "relaxed_in": "r²SCAN", "starting_structure": "a calculated one from the Alexandria database"}, "ground_state": {"method": "r²SCAN", "program": "our DFT code", "energy_above_hull_meV_per_atom": 73, "magnetic_order": "antiferromagnetic"}, "notes_on_the_results": {"notes": ["The remaining notes are on the crystal's structure and ground state.", "A non-collinear magnetic order, of which none was calculated, is likely to be lower."]}, "run_times": {"this_property": ["Our DFT code, r²SCAN single point with Bader charges (22 atoms, 280 k-points, spin-polarised): 4.1 min on 16 vCPUs (Intel Xeon)."]}}